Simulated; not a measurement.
{"formula": "CeTaO4Br", "space_group": "C2/m", "property": "effective masses", "method": {"name": "r²SCAN without spin–orbit coupling or phonons, as the bare bands' conductivity masses, averaged over each edge's carriers at 300 K", "program": "The DFT code and BoltzTraP2 26.3.1"}, "notes": ["A carrier's mass is the harmonic mean over directions.", "The distance to the next band is the least at one k-point, among the states within 0.1 eV of the edge.", "A density-of-states mass gives the effective density of states at 300 K, and can lie under the conductivity mass where a band isn't parabolic.", "Spin–orbit coupling on its heavy atoms can change the masses markedly.", "Values are capped at 50 mₑ. A heavier mass is only rough, and the interpolation's noise can make it far too light.", "Coordinates of k are in the reciprocal axes of the conventional cell.", "The remaining notes are on the crystal's structure and ground state.", "With spin–orbit coupling a gap in r²SCAN is usually too narrow, so it needn't be nearer the real one than the gap without."], "caution": "Some of these results are doubtful; see the notes after them.", "values": {"electron_mass_mₑ": "over 50", "electron_masses_by_direction_mₑ": {"along b": "over 50", "at 19° from a": "over 50", "at 19° from the normal to the ab plane": "over 50"}, "electron_density_of_states_mass_mₑ": 21, "effective_density_of_conduction_states_at_300_K_per_cm3": 2.5e+21, "conduction_bottom_at": "zone-boundary point k = (0, 0, 0.5)", "distance_to_the_next_conduction_band_eV": 0.0, "hole_mass_mₑ": 1.2, "hole_masses_by_direction_mₑ": {"along c": 0.41, "normal to the bc plane": "over 50", "along b": "over 50"}, "hole_density_of_states_mass_mₑ": 8.3, "effective_density_of_valence_states_at_300_K_per_cm3": 6.1e+20, "valence_top_at": "Γ", "distance_to_the_next_valence_band_eV": 0.56}, "structure": {"cell": {"a": 11.017, "b": 7.24, "c": 6.875, "beta": 110.42}, "sites": [["Ce", "4i", 0.2405, 0, 0.1387], ["Ta", "4i", 0.3734, 0, 0.762], ["O", "4i", 0.3245, 0, 0.4779], ["O", "4i", 0.4445, 0, 0.1419], ["O", "8j", 0.2123, 0.3025, 0.1683], ["Br", "4i", -0.0004, 0, 0.7503]], "relaxed_in": "r²SCAN", "starting_structure": "a calculated one from the Alexandria database"}, "ground_state": {"method": "r²SCAN", "program": "dft", "energy_above_hull_meV_per_atom": 89, "magnetic_order": "none"}, "notes_on_the_results": {"notes": ["Electrons, whose edge lies at the zone-boundary point k = (0, 0, 0.5): 52 mₑ along b, 54 at 19° from a and 81 at 19° from the normal to the ab plane, with a harmonic mean of 60. Their density-of-states mass, with all bands and valleys, is 21.5 mₑ. At the edge's own wavevector, the next band lies 0.06 eV higher. Among the states within 0.1 eV of the edge, that vertical distance falls to zero.", "Holes, whose edge lies at Γ: 0.41 mₑ along c, 290 normal to the bc plane and 460 along b, with a harmonic mean of 1.22. Their density-of-states mass, with all bands and valleys, is 8.35 mₑ. At the edge's own wavevector, the next band lies 0.64 eV lower. Among the states within 0.1 eV of the edge, that vertical distance falls to about 0.56 eV.", "The gap of these bands, 0.77 eV, is well under HSE06's with spin–orbit coupling, 1.59, so their edges may be other states than the real ones, or have other shapes.", "The conduction band may be cerium's 4f, which r²SCAN misplaces.", "The remaining notes are on the crystal's structure and ground state.", "At its size, the gap in r²SCAN is typically 20 to 40% too narrow, by our tests, and can be under half the real one."], "on_the_method": {"known_error": "We have no test on bands as narrow as its electrons', whose masses depend strongly on the functional, and whose real carriers often hop as small polarons."}}, "run_times": {"this_property": ["r²SCAN single point with band energies, 5 runs (14 atoms, 105 k-points): from 5 s (bands at 60 k-points) to 18 s (bands at 268 k-points) on 16 vCPUs, summing to 57 s.", "BoltzTraP2, band interpolation and Boltzmann transport (14 atoms, 15 bands, 551 irreducible k-points): 8 s on 4 vCPUs (AMD EPYC).", "Together these used 16 vCPU-minutes."]}}